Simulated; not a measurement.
{"formula": "Ba2LaMoO6", "space_group": "C2/m", "property": "altermagnetism and spin splitting", "method": {"name": "r²SCAN+U (U = 2.7 eV on Mo)", "program": "dft", "known_error": "Its classing of a given order agreed with a second analysis for all 137 antiferromagnets in our tests, so it is as sure as the calculated order and structure."}, "notes": ["In the calculated order, spins are opposed in half of the Mo–Mo pairs at 6.05 Å and in 2/3 at 6.10 Å. The real crystal's pattern can be another.", "The remaining notes are on the crystal's structure and ground state.", "The gap in r²SCAN+U may be too narrow, but a U on Mo or W can also open a gap in a crystal that is really a metal.", "r²SCAN+U can choose the wrong magnetic order, or give one to a crystal that really has none.", "A U can give moments to a compound with one d electron that really has none, as it does the metal SrVO₃, and VO₂, whose ions really pair."], "values": {"is_altermagnet": false, "largest_spin_moment_within_a_sphere_μB": 0.52}, "structure": {"cell": {"a": 10.439, "b": 6.105, "c": 6.167, "beta": 125.55}, "sites": [["Ba", "4i", 0.2472, 0, 0.7378], ["La", "2a", 0, 0, 0], ["Mo", "2d", 0, 0.5, 0.5], ["O", "4i", 0.2807, 0, 0.213], ["O", "8j", 0.0383, 0.2667, 0.3104]], "relaxed_in": "r²SCAN+U (U = 2.7 eV on Mo)", "starting_structure": "a guess, made by putting other elements into another crystal's structure, and relaxing or resizing it with learned potentials"}, "ground_state": {"method": "r²SCAN+U", "program": "dft", "energy_above_hull_meV_per_atom": 16, "magnetic_order": "antiferromagnetic"}, "notes_on_the_results": {"notes": ["It isn't an altermagnet, since a translation takes one spin's atoms to the other's, which makes the two spins' bands the same at every k-point. None of the orders that were searched is one.", "The remaining notes are on the crystal's structure and ground state.", "The crystal's relaxation began in space group P-1 with 10 atoms in the primitive cell, and ended within 0.03 Å of the higher symmetry of space group C2/m."]}}